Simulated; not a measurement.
{"formula": "Nb2NiSe4S2", "space_group": "C2/m", "property": "Bader charges", "method": {"name": "r²SCAN+rVV10, with Bader's analysis of the density", "program": "our DFT code", "known_error": "In our tests on over 100 crystals, our DFT code's and VASP's mean charges of an element differed by 0.01 e in the median, and by about 0.3 e at most, in perchlorates, where our DFT code's match a calculation with all the electrons."}, "notes": ["Sites are numbered by element in the order of the structure's list, and are given only where an element's atoms differ by 0.05 e or more.", "A Bader charge is not an oxidation state: in a salt it's usually smaller, and in an alloy it also counts how the atoms share the space.", "Our own script averages the atoms' charges, and gives any maximum of the density on a bond between two like atoms of a non-metal or metalloid to those atoms.", "Electrons between the atoms, as in an electride, count as an atom's unless the density has a maximum there."], "structure": {"cell": {"a": 12.47, "b": 3.351, "c": 10.54, "beta": 120.79}, "sites": [["Ni", "2a", 0, 0, 0], ["Nb", "4i", 0.321, 0, 0.7157], ["Se", "4i", 0.2165, 0, 0.1228], ["Se", "4i", 0.3485, 0, 0.4731], ["S", "4i", 0.01, 0, 0.2136]], "relaxed_in": "r²SCAN+rVV10", "starting_structure": "a calculated one from the Open Quantum Materials Database"}, "values": {"mean_charges_e": {"Ni": 0.41, "Nb": 1.74, "Se": -0.6, "S": -0.75}, "charges_of_unlike_sites_e": {"Se1": -0.55, "Se2": -0.65}, "mean_basin_volumes_Å3": {"Ni": 12.7, "Nb": 12.6, "Se": 26.1, "S": 23.4}}, "ground_state": {"method": "r²SCAN+rVV10", "program": "our DFT code", "energy_above_hull_meV_per_atom": 42, "magnetic_order": "none"}, "run_times": {"this_property": ["Our DFT code, r²SCAN+rVV10 single point with Bader charges (9 atoms, 480 k-points): 19 s on 16 vCPUs (AMD EPYC)."]}}